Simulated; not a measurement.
{"formula": "Ba3ZnPtO6", "space_group": "R-3c", "property": "point defect", "of": {"defect": "Zn vacancy"}, "method": {"name": "r²SCAN supercell at one k-point, searched from several starting structures in PBEsol, corrected for its size, and set against HSE06's band edges", "program": "VASP 6.6.1, with our DFT code for the band edges and the permittivity, and pydefect 0.10.1 for the correction"}, "notes": ["Charges from +2 to −2 were calculated, in a supercell of 66 atoms whose images lie 10.1 Å apart. There, at one mean-value k-point, away from Γ, VASP relaxed 28 defect structures with PBEsol, and then, with r²SCAN, the best at each charge that the defect held. A relaxation stops, often at its first step in the second functional, once it is predicted to gain under 4 meV more in the first or 8 meV in the second, and that gain is counted. One that runs out of steps may have up to 50 meV left. The size correction (after Kumagai and Oba) uses a static permittivity of 15.1 to 15.2 by axis.", "At a charge of 0 or above, the vacancy's holes can bond the anions around it in many ways. So further starting structures brought those anions together, or moved one towards the empty site. The most promising new structures, if any, were also relaxed in r²SCAN, and count where it finds them clearly lower. A still lower one isn't ruled out.", "The remaining notes are on the crystal's structure and ground state.", "In our tests on compounds of Rh, Ir, Pd, Pt or Au with oxygen or a halogen, the gap in r²SCAN was typically 30 to 50% narrower than HSE06's, which may itself be too wide.", "With spin–orbit coupling a gap in r²SCAN is usually too narrow, so it needn't be nearer the real one than the gap without."], "caution": "Some of these results are doubtful; see the notes after them.", "values": {"host_band_gap_eV": 4.31, "stable_charges": [0, -1, -2], "further_charges_may_be_stable": true, "transition_levels": [{"charges": "0/-1", "above_valence_band_eV": 1.06, "below_conduction_band_eV": 3.25}, {"charges": "-1/-2", "above_valence_band_eV": 1.43, "below_conduction_band_eV": 2.88}], "formation_energy_with_fermi_level_at_valence_band_top_eV": {"+1": 2.72, "0": 1.75, "-1": 2.81, "-2": 4.24}, "formation_energy_with_fermi_level_in_mid_gap_eV": -0.07, "growth_for_these_energies": {"favours_the_defect": "most", "chemical_potentials_from_elements_at_0_K_eV": {"Zn": -2.48}, "in_equilibrium_with": ["O₂ gas at 1000 K and 1 bar", "solid Ba₅Pt₂O₉ from the Materials Project", "solid Ba₄PtO₆ from the Materials Project"]}, "opposite_growth": {"chemical_potentials_from_elements_at_0_K_eV": {"Zn": -1.62}, "in_equilibrium_with": ["elemental Pt", "solid BaZnO₂ from the Materials Project"], "adds_to_formation_energy_eV": 0.86}, "unpaired_electrons": {"0": 2, "-1": 1, "-2": 0}}, "structure": {"cell": {"a": 10.118, "c": 11.49}, "sites": [["Ba", "18e", 0.3621, 0, 0.25], ["Zn", "6a", 0, 0, 0.25], ["Pt", "6b", 0, 0, 0], ["O", "36f", 0.0161, 0.1619, 0.3856]], "relaxed_in": "r²SCAN", "starting_structure": "a guess, made by putting other elements into another crystal's structure, and relaxing or resizing it with learned potentials"}, "ground_state": {"method": "r²SCAN", "program": "our DFT code", "energy_above_hull_meV_per_atom": 0, "magnetic_order": "none"}, "notes_on_the_results": {"notes": ["Aligned by the mean electrostatic potential, HSE06's valence-band top lies 0.87 eV below r²SCAN's, and its conduction-band bottom 0.49 eV above r²SCAN's, whose gap is 2.94 eV with the supercell's settings. These values leave out spin–orbit coupling, which narrows the ground state's gap by 0.10 eV. Unless it is said below, a deep level stays put while those edges move, so its depth changes by that edge's shift.", "At a charge of −2, its 6 nearest O (at first 2.21 Å away) move about 0.25 Å outwards. At a charge of −1, with one unpaired electron and 70% of the atoms' spin on two Pt and three O, its 6 nearest O (at first 2.21 Å away) move about 0.2 Å outwards. At a charge of 0, with two unpaired electrons and 52% of the atoms' spin on two Pt and two O, its 6 nearest O (at first 2.21 Å away) move about 0.2 Å outwards.", "The following capture's numbers are only for information, and aren't settled, since its level may in truth be shallow. At a charge of −1 the defect can capture an electron from the conduction-band bottom, which frees 2.88 eV. The atoms then move, by 1.4 amu^½ Å in mass-weighted distance, and give 0.40 eV to phonons, so the emission peaks at 2.48 eV. Of that relaxation, 0.23 eV is the correction for the cell's size, mostly for the ions' polarisation beyond it. The motion and its forces are only those within the cell. By the forces that set off that motion, the phonons' mean energy is 59 meV, and so the Huang–Rhys factor is 6.7. That makes the band 0.36 eV wide at half its height in the cold, and 0.40 eV at 300 K. The two states' parabolas cross 3.8 eV up, which is the classical barrier to capture without light. Any error in HSE06's gap passes into these energies.", "With the Fermi level at the conduction-band bottom, Pt on Zn's site and a distant vacancy of Pt together cost 5.0 eV less, so there this vacancy may turn into such a pair.", "With the Fermi level at the valence-band top, the formation energy is 3.88 eV at a charge of +2. By these runs that charge is never stable, and in a larger cell the defect may not keep it.", "O₂ is taken as no richer than at 1000 K and 1 bar, and all else is at 0 K. With the Fermi level less than 2.19 eV below the conduction-band bottom its energy is below zero, so it would form until it had pushed the Fermi level back.", "The depth of the level (−1/−2) is nearly all the valence-band top's move to HSE06's and the size correction, so it may in truth be shallow. Each charge's spin was chosen at a k-point that splits degenerate levels, and in PBEsol unless another came close there, so a higher one may be the true one. In such a compound of Pt, HSE06's gap may be too wide as well as too narrow, and the levels' depths err with it. The edges' error also passes into the formation energies of charged states, and of those with a shallow or localised carrier."], "on_the_method": {"known_error": "This sort of defect wasn't checked systematically, but donors' levels deeper than 0.1 eV were 0.4 eV from measured ones on average, and anion vacancies' 0.6 eV; formation energies were 0.5 eV off for Schottky and Frenkel pairs, nearly all in halides, and a like calculation of neutral oxygen vacancies was 0.8 eV off."}}, "run_times": {"this_property": ["Our DFT code, r²SCAN single point (22 atoms, 32 k-points): 15 s on 4 vCPUs (Intel Xeon).", "Our DFT code, HSE06 single point with band energies (22 atoms, 3×3×3 k-mesh, bands at 1 k-point): 57 s on 16 vCPUs (Intel Xeon).", "Our DFT code, r²SCAN single point with band energies (22 atoms, 54 k-points, bands at 4 k-points): 23 s on 4 vCPUs (Intel Xeon).", "Our DFT code, r²SCAN DFPT Γ-point phonons, permittivity and Born charges with their ground state (22 atoms, 32 k-points, further k-points of its own for the field's response): 36 s on 16 vCPUs (AMD EPYC).", "pydefect, finite-size charge corrections, 35 runs: 1 to 6 s each on 4 vCPUs, summing to 1.7 min.", "Its runs, timed or not, include those on the perfect crystal, and any on an element, but not those behind its hull of competing phases."]}}